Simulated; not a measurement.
{"material": "amorphous Sn₇₅Mg₁₆Zn₉ oxide", "family": "amorphous oxide semiconductors", "design": {"base": "Sn", "second": "Zn", "second_percent": 9, "third": "Mg", "third_percent": 16, "fourth": null, "fourth_percent": 0}, "nominal_atomic_percent": {"Mg": 5.82, "O": 63.64, "Sn": 27.27, "Zn": 3.27}, "method": "One cell of this glass, which learned potentials quenched from the melt and DFT then relaxed. One cell's values scatter about the glass's. Springs kept the hot anions from pairing. So fast a quench leaves more disorder than a real glass has, and the composition may really crystallise or unmix. VASP then calculated the cells in r²SCAN+rVV10 at one k-point, without spin. A cell counts as relaxed if no force is over 0.15 eV/Å. A learned potential proposes how the ions follow a strain or a field, and directions in which it slides are pinned. That can leave one cell's modulus a fifth too high. The moduli are Voigt's averages, an upper bound. Neighbours are counted within 1.32 times the cation's usual distance to its three nearest anions, and their means are over the cations. The mean bond length averages each kind of bond's median. The formation energy is from the elements' crystals and molecules, whose runs had their own cutoff and k-meshes, with no correction. The electrons' responses are plain r²SCAN's. ε∞ is from our DFT code, by perturbation theory on a 3×3×3 mesh, with the cells as VASP had relaxed them. The ions' part of κ is VASP's, with Born charges from a finite field at one k-point. The spectrum is VASP's, of independent electrons on a 3×3×3 mesh, with the empty bands raised by HSE06's shift. Tauc's line is fitted where α is 30,000 to 200,000 per cm, and no gap is given where it ends well below the cells' lowest transitions. The index is at 633 nm, from our DFT code's ε∞, with that spectrum's dispersion.", "check_against_measurements": {"summary": "Against measurements on dense films and bulk glasses of oxides and oxynitrides, this method's mean error, and its root-mean-square error in a change, were: density 1% low and 5% (45 cases); Young's modulus 18% low and 21% (29 cases); index 1% high and 3% (34 cases); dielectric constant κ 3% low and 37% (76 cases); Tauc gap 13% low and 23% (31 cases, and 1 with no value). Over amorphous materials of all sorts, they were 1% high and 2% for 50 bond lengths, and 1% high and 13% for 53 coordination numbers. No formation energy or thermal conductivity was compared. Those cases had ε∞ from VASP's finite field at one k-point, so the index and κ with our DFT code's ε∞ haven't been compared with measurements.", "properties": {"density": {"bar": "met", "least_change_taken_as_resolved": "12%"}, "Young's modulus": {"bar": "missed, with an error in a change of 21% (23% among films), against a bar of 11% and 64% for predicting no change", "least_change_taken_as_resolved": "26%"}, "refractive index": {"bar": "missed, with an error in a change of 4.1% among films, against a bar of 3.5% and 19% for predicting no change", "least_change_taken_as_resolved": "7%"}, "dielectric constant κ": {"bar": "missed, with an error in a change of 37% (45% among films), against a bar of 15% and 90% for predicting no change", "least_change_taken_as_resolved": "57%"}, "mean bond length": {"bar": "missed, with an error in a change of 2.7% among films, against a bar of 2% and 22% for predicting no change", "least_change_taken_as_resolved": "4%"}, "mean coordination number": {"bar": "missed, with an error in a change of 13% (15% among films), against a bar of 10% and 69% for predicting no change", "least_change_taken_as_resolved": "17%"}}}, "atoms_in_the_cell": {"Mg": 6, "O": 63, "Sn": 27, "Zn": 3}, "density_g_per_cm3": 6.098, "youngs_modulus_gpa": 148.859, "mean_coordination": 5.611, "mean_bond_length_angstrom": 2.06, "formation_energy_ev_per_atom": -1.896, "static_dielectric_constant": 13.622, "refractive_index": 2.078, "tauc_gap_ev": 2.4, "bulk_modulus_gpa": 126.332, "shear_modulus_gpa": 57.095, "electronic_dielectric_constant": 4.12, "hse06_gap_between_levels_at_gamma_ev": 1.776, "failures": [], "structure_from_the_learned_potential": {"cubic_cell_side_angstrom": 10.754, "positions_angstrom": {"Mg": [[10.217, 9.29, 4.436], [0.124, 6.734, 8.754], [6.59, 2.522, 7.729], [1.243, 1.401, 2.341], [5.585, 8.333, 4.384], [6.137, 0.813, 10.506]], "O": [[7.07, 4.145, 8.837], [0.513, 6.232, 0.109], [4.328, 5.012, 7.095], [8.582, 7.185, 0.508], [4.742, 5.312, 9.736], [1.026, 3.808, 6.737], [5.169, 10.731, 8.925], [5.764, 5.409, 1.37], [2.909, 4.85, 0.481], [7.089, 1.087, 6.514], [9.089, 1.968, 0.872], [7.511, 4.583, 3.241], [6.325, 7.695, 8.884], [4.624, 2.328, 7.621], [7.889, 0.409, 2.585], [10.497, 0.585, 8.743], [1.887, 5.701, 8.722], [2.812, 0.269, 2.725], [6.415, 3.604, 6.007], [9.896, 9.172, 10.559], [2.767, 10.565, 10.132], [5.871, 10.327, 4.003], [3.063, 4.232, 4.997], [9.03, 10.454, 5.545], [4.132, 7.845, 0.469], [4.565, 2.166, 10.338], [2.066, 1.235, 7.412], [8.573, 4.437, 0.976], [3.512, 9.861, 6.638], [9.8, 9.295, 2.492], [9.03, 7.227, 8.45], [0.449, 0.471, 0.86], [3.61, 7.784, 8.332], [0.686, 7.691, 3.644], [1.524, 8.666, 0.841], [8.997, 2.265, 4.014], [9.162, 4.842, 5.438], [0.951, 8.592, 8.558], [6.641, 7.768, 2.53], [3.033, 7.123, 5.765], [5.063, 10.693, 1.35], [5.64, 6.316, 4.422], [3.955, 3.008, 2.35], [6.22, 8.697, 6.267], [1.916, 2.695, 9.592], [8.045, 9.593, 8.128], [2.973, 6.052, 2.756], [6.604, 2.687, 0.744], [3.959, 8.544, 3.121], [7.176, 6.156, 6.801], [1.049, 1.734, 4.409], [1.109, 3.299, 1.799], [9.772, 2.237, 6.834], [7.794, 1.613, 9.053], [1.126, 9.69, 5.546], [10.24, 3.724, 9.472], [0.672, 4.644, 4.123], [9.488, 6.368, 2.76], [7.482, 10.038, 0.207], [9.051, 7.782, 5.192], [6.313, 2.166, 3.619], [0.629, 6.662, 6.529], [3.937, 1.547, 4.931]], "Sn": [[2.333, 5.399, 6.672], [8.097, 8.433, 9.834], [8.793, 0.559, 7.482], [2.307, 0.539, 5.53], [4.69, 1.087, 3.046], [7.895, 2.806, 2.353], [2.044, 8.441, 6.91], [4.494, 3.266, 5.911], [4.811, 3.855, 0.573], [9.269, 10.715, 1.167], [10.429, 3.162, 5.131], [8.04, 7.986, 6.853], [3.342, 9.475, 1.389], [7.103, 5.18, 5.053], [10.338, 6.306, 4.649], [5.075, 9.111, 7.851], [0.861, 10.03, 10.001], [1.046, 4.225, 0.005], [2.42, 4.243, 3.047], [3.506, 1.31, 8.939], [7.502, 0.705, 4.601], [10.564, 7.639, 1.552], [8.323, 3.245, 10.161], [7.645, 6.078, 1.856], [5.933, 5.686, 8.258], [0.534, 2.434, 8.177], [3.196, 6.584, 10.037]], "Zn": [[2.554, 7.518, 3.926], [6.641, 9.6, 2.055], [4.791, 6.724, 2.413]]}}, "structure_relaxed_by_dft": {"cubic_cell_side_angstrom": 10.744, "positions_angstrom": {"Mg": [[10.213, 9.285, 4.425], [0.123, 6.719, 8.727], [6.571, 2.519, 7.734], [1.238, 1.404, 2.337], [5.578, 8.315, 4.385], [6.134, 0.808, 10.499]], "O": [[7.063, 4.147, 8.833], [0.505, 6.219, 0.107], [4.331, 5.0, 7.089], [8.572, 7.171, 0.504], [4.74, 5.32, 9.737], [1.037, 3.798, 6.734], [5.163, 10.727, 8.919], [5.765, 5.394, 1.382], [2.904, 4.844, 0.486], [7.076, 1.09, 6.511], [9.083, 1.968, 0.878], [7.518, 4.573, 3.25], [6.314, 7.694, 8.894], [4.606, 2.323, 7.599], [7.88, 0.412, 2.588], [10.485, 0.583, 8.737], [1.889, 5.689, 8.715], [2.798, 0.263, 2.731], [6.428, 3.603, 6.011], [9.88, 9.164, 10.54], [2.766, 10.555, 10.123], [5.859, 10.31, 4.005], [3.062, 4.219, 4.984], [9.01, 10.419, 5.557], [4.135, 7.84, 0.475], [4.576, 2.173, 10.31], [2.054, 1.225, 7.403], [8.57, 4.438, 0.976], [3.514, 9.853, 6.624], [9.783, 9.287, 2.482], [9.034, 7.242, 8.434], [0.446, 0.467, 0.859], [3.609, 7.781, 8.332], [0.685, 7.699, 3.64], [1.525, 8.646, 0.826], [8.993, 2.256, 4.017], [9.162, 4.841, 5.445], [0.955, 8.583, 8.547], [6.645, 7.76, 2.534], [3.044, 7.115, 5.759], [5.053, 10.689, 1.345], [5.637, 6.303, 4.431], [3.947, 2.998, 2.339], [6.219, 8.696, 6.259], [1.919, 2.695, 9.584], [8.028, 9.593, 8.127], [2.959, 6.056, 2.752], [6.595, 2.675, 0.76], [3.96, 8.546, 3.117], [7.173, 6.17, 6.805], [1.053, 1.738, 4.407], [1.099, 3.299, 1.796], [9.764, 2.23, 6.824], [7.78, 1.611, 9.052], [1.117, 9.68, 5.547], [10.228, 3.713, 9.461], [0.674, 4.639, 4.112], [9.488, 6.357, 2.755], [7.469, 10.03, 0.208], [9.046, 7.769, 5.177], [6.297, 2.173, 3.63], [0.636, 6.651, 6.518], [3.933, 1.54, 4.923]], "Sn": [[2.343, 5.387, 6.662], [8.083, 8.423, 9.824], [8.778, 0.563, 7.482], [2.307, 0.534, 5.523], [4.681, 1.085, 3.042], [7.886, 2.799, 2.362], [2.047, 8.428, 6.901], [4.509, 3.26, 5.886], [4.809, 3.853, 0.57], [9.251, 10.705, 1.157], [10.421, 3.163, 5.129], [8.045, 8.0, 6.837], [3.333, 9.473, 1.38], [7.111, 5.185, 5.061], [10.34, 6.299, 4.64], [5.074, 9.109, 7.84], [0.857, 10.021, 9.986], [1.043, 4.219, 10.741], [2.421, 4.242, 3.037], [3.499, 1.312, 8.928], [7.488, 0.696, 4.602], [10.553, 7.631, 1.544], [8.312, 3.243, 10.159], [7.641, 6.071, 1.865], [5.925, 5.687, 8.251], [0.534, 2.429, 8.168], [3.187, 6.585, 10.034]], "Zn": [[2.553, 7.527, 3.922], [6.627, 9.588, 2.059], [4.779, 6.733, 2.389]]}}, "run_times": ["r²SCAN response to a field in our DFT code, 4 runs (99 atoms): 25 to 31 s each on one H100."]}